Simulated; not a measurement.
{"formula": "Sc8Ti", "space_group": "I4/mmm", "property": "Bader charges", "method": {"name": "r²SCAN, with Bader's analysis of the density", "program": "our DFT code", "known_error": "In our tests on over 100 crystals, our DFT code's and VASP's mean charges of an element differed by 0.01 e in the median, and by about 0.3 e at most, in perchlorates, where our DFT code's match a calculation with all the electrons."}, "notes": ["A Bader charge is not an oxidation state: in a salt it's usually smaller, and in an alloy it also counts how the atoms share the space.", "Our own script averages the atoms' charges, and gives any maximum of the density on a bond between two like atoms of a non-metal or metalloid to those atoms.", "Electrons between the atoms, as in an electride, count as an atom's unless the density has a maximum there.", "The remaining notes are on the crystal's structure and ground state.", "r²SCAN can give a metal moments that are too large, or that the real one lacks, and can choose the wrong order."], "caution": "Some of these results are doubtful; see the notes after them.", "structure": {"cell": {"a": 9.683, "c": 4.664}, "sites": [["Sc", "8h", 0.337, 0.337, 0], ["Sc", "8i", 0.3318, 0, 0], ["Ti", "2a", 0, 0, 0]], "relaxed_in": "r²SCAN", "starting_structure": "a calculated one from the Alexandria database"}, "values": {"mean_charges_e": {"Sc": null, "Ti": -2.3}, "mean_basin_volumes_Å3": {"Sc": 21.2, "Ti": 40.9}, "electrons_outside_the_atoms_per_formula_unit": null}, "ground_state": {"method": "r²SCAN", "program": "our DFT code", "energy_above_hull_meV_per_atom": 104, "magnetic_order": "ferrimagnetic"}, "notes_on_the_results": {"notes": ["The density has maxima away from the nuclei, whose 0.95 electrons per formula unit belong to no atom.", "Some are so faint that a small change of the density could remove them. Sc has +0.41 e with them and about +0.29 without, so its charge is not settled.", "The basins leave out 4% of the cell, where the density is under 0.001 electrons per bohr³ or belongs to no atom."]}, "run_times": {"this_property": ["Our DFT code, r²SCAN single point with Bader charges (9 atoms, 640 k-points, spin-polarised): 45 s on 16 vCPUs (AMD EPYC)."]}}